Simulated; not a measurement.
{"formula": "Ca2Pd5Sb2", "space_group": "P4/mmm", "property": "plasma frequency and Fermi velocity", "method": {"name": "r²SCAN", "program": "The DFT code and BoltzTraP2 26.3.1", "known_error": "In our tests on 28 metals, its plasma frequencies missed the measured ones by 13% in the median and were mostly too high, most of all in the magnets Fe and FeSn, at 1.7 and 2.6 times the measured."}, "notes": ["BoltzTraP2 interpolated the bands from 288 irreducible k-points. The sums over the Fermi surface are at 300 K, without spin–orbit coupling. The plasma frequency is Drude's, unscreened. All electrons are taken to have one mean free path λ, which isn't calculated. Correlations that make electrons heavier are left out."], "structure": {"cell": {"a": 4.608, "c": 8.69}, "sites": [["Ca", "1a", 0, 0, 0], ["Ca", "1b", 0, 0, 0.5], ["Pd", "1c", 0.5, 0.5, 0], ["Pd", "4i", 0, 0.5, 0.2016], ["Sb", "2h", 0.5, 0.5, 0.3347]], "relaxed_in": "r²SCAN", "starting_structure": "a calculated one from the Alexandria database"}, "values": {"plasma_frequency_eV": 4.79, "rms_fermi_velocity_1e5_m_per_s": 7.46, "resistivity_times_mean_free_path_1e-16_ohm_m2": 16.9, "lowest_plasma_frequency_eV": 4.69, "highest_plasma_frequency_eV": 4.98, "resistivity_times_mean_free_path_along_best_axis_1e-16_ohm_m2": 16.3, "resistivity_times_mean_free_path_along_worst_axis_1e-16_ohm_m2": 17.2}, "ground_state": {"method": "r²SCAN", "program": "dft", "energy_above_hull_meV_per_atom": 98, "magnetic_order": "none"}, "notes_on_the_results": {"notes": ["The plasma frequency is 4.69 eV in the ab plane and 4.98 along c, with a root mean square of 4.79. On their own k-mesh, these sums have 0.32 states per eV and atom at the Fermi level.", "The resistivity times λ is 17.2 × 10⁻¹⁶ Ω m² in the ab plane and 16.3 along c, with a harmonic mean of 16.9."]}, "run_times": {"this_property": ["r²SCAN single point with band energies (9 atoms, 216 k-points, bands at 50 k-points): 17 s on 4 vCPUs (Intel Xeon).", "r²SCAN single point with band energies, 4 runs (9 atoms, 216 k-points): from 11 s (bands at 126 k-points) to 43 s (bands at 320 k-points) on 16 vCPUs, summing to 99 s.", "BoltzTraP2, band interpolation and Boltzmann transport, 3 runs (9 atoms, 6 bands): from 10 s (50 irreducible k-points) to 13 s (288 irreducible k-points) on 4 vCPUs (AMD EPYC), summing to 36 s.", "Together these used 30 vCPU-minutes."]}}